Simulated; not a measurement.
{"series": "Ions by the loss of F from CFClₙI, in the gas", "what_changes": "the number of Cl ligands, n", "about": "These values are gathered from the members' own records, and the series may have further members that aren't given here. A pair of members is compared in the methods that have both. The methods disagree on it if two put it in opposite orders, each by more than any stated margin, and it's otherwise too close to tell if one is within that margin. Signs are counted likewise. A percentage is null where the mean size is within the margin. Agreement between methods doesn't show that they're right.", "quantities": [{"quantity": "the threshold at 0 K of dissociative attachment, with the electron on what is lost, in eV", "methods_and_checks": ["A threshold is the least energy that an electron has to bring for the parts at rest, with no barrier or resonance calculated, and a negative one means that the step gives out energy. Single points in PySCF, in a triple-zeta basis with diffuse functions (quadruple zeta for CCSD(T)), on ωB97X-D3(BJ) structures, with a shared spin–orbit shift and, unless the value is vertical, zero-point energy. A member may never have been made. Each ion has the lowest form that any start reached. Other isomers weren't searched for, and may lie lower. Thresholds of attachment aren't checked against measurements."], "members": [{"member": "e⁻ + CFI → CI + F⁻", "ωB97M-V": 1.7, "PBE0-D3(BJ)": 1.68, "r²SCAN-D4": 1.67, "B2GP-PLYP-D3(BJ)": 1.49, "CCSD(T)": 1.52}, {"member": "e⁻ + CFClI → CClI + F⁻", "ωB97M-V": 0.96, "PBE0-D3(BJ)": 1.19, "r²SCAN-D4": 1.16, "B2GP-PLYP-D3(BJ)": 0.92, "CCSD(T)": 0.81}, {"member": "e⁻ + CFCl2I → CCl2I + F⁻", "ωB97M-V": 1.12, "PBE0-D3(BJ)": 1.02, "r²SCAN-D4": 0.99, "B2GP-PLYP-D3(BJ)": 0.94, "CCSD(T)": 1.05}], "agreement": {"margin": 0.05, "all methods": {"on_each_member's_sign": {"agree": 3, "disagree": 0}, "on_each_pair's_order": {"agree": 2, "disagree": 1}}, "PBE0-D3(BJ) against ωB97M-V": {"on_each_member's_sign": {"agree": 3, "disagree": 0}, "on_each_pair's_order": {"agree": 2, "disagree": 1}, "mean_difference": 0.0367, "mean_absolute_difference_as_percent_of_the_mean_size": 9.3, "mean_absolute_difference_in_changes_between_members_as_percent_of_their_mean_size": 44.6}, "r²SCAN-D4 against ωB97M-V": {"on_each_member's_sign": {"agree": 3, "disagree": 0}, "on_each_pair's_order": {"agree": 2, "disagree": 1}, "mean_difference": 0.0133, "mean_absolute_difference_as_percent_of_the_mean_size": 9.5, "mean_absolute_difference_in_changes_between_members_as_percent_of_their_mean_size": 44.6}, "B2GP-PLYP-D3(BJ) against ωB97M-V": {"on_each_member's_sign": {"agree": 3, "disagree": 0}, "on_each_pair's_order": {"agree": 2, "disagree": 0, "too_close_to_tell": 1}, "mean_difference": -0.143, "mean_absolute_difference_as_percent_of_the_mean_size": 11.4, "mean_absolute_difference_in_changes_between_members_as_percent_of_their_mean_size": 23.0}, "CCSD(T) against ωB97M-V": {"on_each_member's_sign": {"agree": 3, "disagree": 0}, "on_each_pair's_order": {"agree": 3, "disagree": 0}, "mean_difference": -0.133, "mean_absolute_difference_as_percent_of_the_mean_size": 10.6, "mean_absolute_difference_in_changes_between_members_as_percent_of_their_mean_size": 14.9}}}, {"quantity": "the threshold at 0 K of dissociative ionisation, in eV", "methods_and_checks": ["A threshold is the least energy that an electron has to bring for the parts at rest, with no barrier or resonance calculated, and a negative one means that the step gives out energy. Single points in PySCF, in a triple-zeta basis with diffuse functions (quadruple zeta for CCSD(T)), on ωB97X-D3(BJ) structures, with a shared spin–orbit shift and, unless the value is vertical, zero-point energy. A member may never have been made. Each ion has the lowest form that any start reached. Other isomers weren't searched for, and may lie lower. The check that follows covers only the members that are marked as within it. On 16 measured thresholds of dissociative ionisation (of halomethanes, three hydrides and three carbonyls), ωB97M-V is off by a mean of 0.25 eV (2.1%), which passes the limit of 3% that was set beforehand, as do its trends."], "members": [{"member": "e⁻ + CFI → CI⁺ + F + 2 e⁻", "note": "It's within the check.", "ωB97M-V": 13.59, "PBE0-D3(BJ)": 13.62, "r²SCAN-D4": 13.68, "B2GP-PLYP-D3(BJ)": 13.3, "CCSD(T)": 13.25}, {"member": "e⁻ + CFClI → CClI⁺ + F + 2 e⁻", "ωB97M-V": 12.89, "PBE0-D3(BJ)": 12.82, "r²SCAN-D4": 12.81, "B2GP-PLYP-D3(BJ)": 12.7, "CCSD(T)": 12.76}, {"member": "e⁻ + CFCl2I → CCl2I⁺ + F + 2 e⁻", "note": "It's within the check.", "ωB97M-V": 12.24, "PBE0-D3(BJ)": 12.08, "r²SCAN-D4": 12.07, "B2GP-PLYP-D3(BJ)": 12.04, "CCSD(T)": 12.21}], "agreement": {"margin": 0.05, "all methods": {"on_each_member's_sign": {"agree": 3, "disagree": 0}, "on_each_pair's_order": {"agree": 3, "disagree": 0}}, "PBE0-D3(BJ) against ωB97M-V": {"on_each_member's_sign": {"agree": 3, "disagree": 0}, "on_each_pair's_order": {"agree": 3, "disagree": 0}, "mean_difference": -0.0667, "mean_absolute_difference_as_percent_of_the_mean_size": 0.7, "mean_absolute_difference_in_changes_between_members_as_percent_of_their_mean_size": 14.1}, "r²SCAN-D4 against ωB97M-V": {"on_each_member's_sign": {"agree": 3, "disagree": 0}, "on_each_pair's_order": {"agree": 3, "disagree": 0}, "mean_difference": -0.0533, "mean_absolute_difference_as_percent_of_the_mean_size": 0.9, "mean_absolute_difference_in_changes_between_members_as_percent_of_their_mean_size": 19.3}, "B2GP-PLYP-D3(BJ) against ωB97M-V": {"on_each_member's_sign": {"agree": 3, "disagree": 0}, "on_each_pair's_order": {"agree": 3, "disagree": 0}, "mean_difference": -0.227, "mean_absolute_difference_as_percent_of_the_mean_size": 1.8, "mean_absolute_difference_in_changes_between_members_as_percent_of_their_mean_size": 7.4}, "CCSD(T) against ωB97M-V": {"on_each_member's_sign": {"agree": 3, "disagree": 0}, "on_each_pair's_order": {"agree": 3, "disagree": 0}, "mean_difference": -0.167, "mean_absolute_difference_as_percent_of_the_mean_size": 1.3, "mean_absolute_difference_in_changes_between_members_as_percent_of_their_mean_size": 23.0}}}, {"quantity": "the threshold at 0 K of dissociative attachment, with the electron on what remains, in eV", "methods_and_checks": ["A threshold is the least energy that an electron has to bring for the parts at rest, with no barrier or resonance calculated, and a negative one means that the step gives out energy. Single points in PySCF, in a triple-zeta basis with diffuse functions (quadruple zeta for CCSD(T)), on ωB97X-D3(BJ) structures, with a shared spin–orbit shift and, unless the value is vertical, zero-point energy. A member may never have been made. Each ion has the lowest form that any start reached. Other isomers weren't searched for, and may lie lower. Thresholds of attachment aren't checked against measurements."], "members": [{"member": "e⁻ + CFI → CI⁻ + F", "ωB97M-V": 3.28, "PBE0-D3(BJ)": 3.09, "r²SCAN-D4": 3.09, "B2GP-PLYP-D3(BJ)": 3.12, "CCSD(T)": 3.17}, {"member": "e⁻ + CFClI → CClI⁻ + F", "ωB97M-V": 2.37, "PBE0-D3(BJ)": 2.36, "r²SCAN-D4": 2.32, "B2GP-PLYP-D3(BJ)": 2.3, "CCSD(T)": 2.23}, {"member": "e⁻ + CFCl2I → CCl2I⁻ + F", "ωB97M-V": 2.31, "PBE0-D3(BJ)": 2.23, "r²SCAN-D4": 2.16, "B2GP-PLYP-D3(BJ)": 2.19, "CCSD(T)": 2.16}], "agreement": {"margin": 0.05, "all methods": {"on_each_member's_sign": {"agree": 3, "disagree": 0}, "on_each_pair's_order": {"agree": 3, "disagree": 0}}, "PBE0-D3(BJ) against ωB97M-V": {"on_each_member's_sign": {"agree": 3, "disagree": 0}, "on_each_pair's_order": {"agree": 3, "disagree": 0}, "mean_difference": -0.0933, "mean_absolute_difference_as_percent_of_the_mean_size": 3.5, "mean_absolute_difference_in_changes_between_members_as_percent_of_their_mean_size": 18.6}, "r²SCAN-D4 against ωB97M-V": {"on_each_member's_sign": {"agree": 3, "disagree": 0}, "on_each_pair's_order": {"agree": 3, "disagree": 0}, "mean_difference": -0.13, "mean_absolute_difference_as_percent_of_the_mean_size": 4.9, "mean_absolute_difference_in_changes_between_members_as_percent_of_their_mean_size": 14.4}, "B2GP-PLYP-D3(BJ) against ωB97M-V": {"on_each_member's_sign": {"agree": 3, "disagree": 0}, "on_each_pair's_order": {"agree": 3, "disagree": 0}, "mean_difference": -0.117, "mean_absolute_difference_as_percent_of_the_mean_size": 4.4, "mean_absolute_difference_in_changes_between_members_as_percent_of_their_mean_size": 9.3}, "CCSD(T) against ωB97M-V": {"on_each_member's_sign": {"agree": 3, "disagree": 0}, "on_each_pair's_order": {"agree": 3, "disagree": 0}, "mean_difference": -0.133, "mean_absolute_difference_as_percent_of_the_mean_size": 5.0, "mean_absolute_difference_in_changes_between_members_as_percent_of_their_mean_size": 4.1}}}]}